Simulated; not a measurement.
{"title": "Diffusion of Fe through Mo₃Al, by Mo vacancies", "series": ["Fe in intermetallic compounds, on a host atom's site", "Guests in Mo₃Al, on the Mo site"], "method": "Plane-wave PAW DFT in our DFT code, in a neutral periodic cell of the ideal crystal, of fixed size, at 0 K, with no zero-point energy or spin–orbit coupling. The learned potential PET-MAD-S 1.6 proposed starting structures, and gives none of the values. r²SCAN relaxed them with quicker settings: a 2×2×2 k-mesh, a smearing of 0.2 eV, coarser grids, larger cores for a host's late metals, and plane waves that fade out around 390 eV. r²SCAN's energies are single points at those structures, on a 5×5×5 mesh (interpolated from a coarser one) with that cutoff at 510 eV and a search for lower electronic and magnetic states, and are extrapolated from a smearing of 0.1 eV to none. PBEsol, RPBE and optB86b-vdW gave single points on the coarse mesh, with spin only where r²SCAN has moments and with those structures stretched to each one's own lattice, and take r²SCAN's correction for the mesh. As a second code, VASP repeated r²SCAN's single points on the coarse mesh, at 600 eV and with its own PAW datasets, and takes the same correction. It's left out where its run seems to have lost the guest's moment, or didn't converge.", "search": "The potential found 17 forms and tried 80 paths between them. r²SCAN then made 17 relaxations, screened the saddles that could matter by single points, and made 6 climbing-image elastic bands, from bent starts. No saddle's vibrations were calculated. The search allows one vacancy, within 4.7 Å of the guest, and at most one host atom on a wrong site, so it leaves out clusters of vacancies. This is diffusion through the perfect lattice, while in a real film grain boundaries are often much faster.", "definitions": "The migration barrier is the highest saddle of the lowest path found on which the guest can travel without end, over the defect's lowest form. The pair has to travel as a whole, so the vacancy must also get round the guest, or leave it and come back. A binding energy is positive where the two attract. The activation energies are the highest saddle over the lone guest on its site, with and without the cost of making the vacancy, and hold at low temperature while few guests are paired. But where a vacancy costs less than the binding energy, most guests on these sites are paired in equilibrium, so the one with equilibrium vacancies counts from the pair, and equals the migration barrier. Clusters aren't allowed for. A guest that prefers another sort of site has to pay that difference too. A removed host atom goes to a reservoir at either of two limits. Each is where the host meets that pure element (body-centred cubic Mo; face-centred cubic Al) or, if that comes first, where the other element's vacancies cost nothing. Each method has its own limits, which are named as in r²SCAN. These are outer bounds, which ignore antisites, the host's other compounds and any that the guest would form. A relaxation volume is by how much the defect would swell a free crystal, and directions are on the conventional cell's three axes.", "known_errors": "Against measurements, the main method's activation energies with equilibrium vacancies, taken at a pure element's chemical potential or midway between the two and not at these records' narrower limits, were 51% off on average (2.25 eV, and at worst 101% too high, for Mo in MoSi₂) for 10 cases in TiC, ZrC, NbC, NiAl, MoSi₂, TiSi₂, CoSi₂ and TiN, and 9 were too high. That misses our mark for the values. The other functionals erred alike. The cell's size and the search's limits explain a part. The rest, which wasn't tested, is probably that real samples are off stoichiometry, and diffuse by clusters of defects or along boundaries. So diffusion in a real film may be many decades faster. The barrier wasn't checked apart from the other terms. In tests, a final mesh 1.6 times as dense moved 9 barriers by 0.01 eV on average (0.4% of their size, and 0.03 eV at most), and 21 vacancies' formation energies by 0.03 eV on average (1.4% of their size, and 0.13 eV at most). Cells of twice the size moved 14 barriers by 0.09 eV on average (3.0% of their size, and 0.39 eV at most), and 12 vacancies' formation energies by 0.07 eV on average (2.3% of their size, and 0.29 eV at most). VASP in our DFT code's place moved 7 barriers by 0.01 eV on average (0.3% of their size, and 0.02 eV at most), and 4 vacancies' formation energies by 0.01 eV on average (0.3% of their size, and 0.02 eV at most). The search can miss a lower path or form. Of 53 routes that a test searched again, twice as hard and with other potentials, 4 ended with a saddle or a resting form over 0.1 eV lower, and 2 with one that much higher, by up to 23% of the barrier. Binding energies are less sure in proportion. The denser mesh moved 7 of them by 0.03 eV on average (9% of their size, and 0.06 eV at most), and the larger cells moved 10 by 0.04 eV (10%, and 0.14 eV at most).", "doubts": ["Some of these results are doubtful; see the notes after them."], "host": {"name": "Mo₃Al", "structure": "Cr₃Si type (A15)", "space_group": "Pm-3n (223)", "r²SCAN lattice constants, Å": [4.947, 4.947, 4.947], "r²SCAN bulk modulus, GPa": 235, "supercell": "128 sites, at least 13.99 Å from their images", "formation energy, eV per atom": {"r²SCAN": -0.26, "PBEsol": -0.24, "RPBE": -0.23, "optB86b-vdW": -0.23, "r²SCAN in VASP": -0.26}, "r²SCAN mean Bader charges, e": {"Mo": -0.39, "Al": 1.17}, "r²SCAN chemical potentials, in eV from the pure elements'": {"Mo-rich": {"Mo": 0.0, "Al": -1.03}, "Al-rich": {"Mo": -0.34, "Al": 0.0}}}, "values": {"migration barrier, eV": {"r²SCAN": 3.15, "PBEsol": 3.14, "RPBE": 2.9, "optB86b-vdW": 2.99}, "vacancy's formation energy, eV": {"against pure Mo": {"r²SCAN": 3.36, "PBEsol": 3.35, "RPBE": 3.05, "optB86b-vdW": 3.2, "r²SCAN in VASP": 3.37}, "Mo-rich": {"r²SCAN": 3.36, "PBEsol": 3.35, "RPBE": 3.05, "optB86b-vdW": 3.2, "r²SCAN in VASP": 3.37}, "Al-rich": {"r²SCAN": 3.02, "PBEsol": 3.03, "RPBE": 2.74, "optB86b-vdW": 2.9, "r²SCAN in VASP": 3.03}}, "activation energy with equilibrium vacancies, eV": {"Mo-rich": {"r²SCAN": 6.22, "PBEsol": 6.15, "RPBE": 5.67, "optB86b-vdW": 5.88, "r²SCAN in VASP": 6.21}, "Al-rich": {"r²SCAN": 5.87, "PBEsol": 5.83, "RPBE": 5.36, "optB86b-vdW": 5.58, "r²SCAN in VASP": 5.87}}, "binding energy of the lowest pair, eV": {"r²SCAN": 0.29, "PBEsol": 0.33, "RPBE": 0.28, "optB86b-vdW": 0.31}, "activation energy at a fixed concentration of vacancies, eV": {"r²SCAN": 2.85, "PBEsol": 2.81, "RPBE": 2.62, "optB86b-vdW": 2.68, "r²SCAN in VASP": 2.84}, "r²SCAN binding energy of a pair 4.63 Å apart, partly with the quicker settings, eV": 0.01, "the path's highest hop that moves the guest": {"in which": "the guest moves 3.18 Å", "its top over the lowest pair, eV": {"r²SCAN": 2.28, "PBEsol": 2.51, "RPBE": 2.19, "optB86b-vdW": 2.35}}, "directions": "That barrier is for travel along [0 1 0] or any equivalent. A vacancy that goes further than 4.7 Å from the guest wasn't tried, and might open more directions at that barrier.", "migration barrier in all three dimensions (an upper bound), eV": {"r²SCAN": 3.17, "PBEsol": 3.14, "RPBE": 2.93, "optB86b-vdW": 2.99}, "agreement": "r²SCAN, PBEsol, RPBE and optB86b-vdW put the migration barrier from 2.90 to 3.15 eV, a spread of 8% of r²SCAN's value."}, "rates": {"about": "Each is log₁₀ of a rate in s⁻¹, as ν exp(−E/kT) with that functional's energy. ν is 4 THz, the frequency in a sine-shaped well of the limiting hop's r²SCAN height, length and mass. That leaves out the entropy and the number of equivalent hops, which can add two or more decades, and an error of 0.1 eV is 0.75 decades at 400 °C.", "one pair's passages over the highest saddle": {"100 °C": {"r²SCAN": -29.9, "PBEsol": -29.8, "RPBE": -26.6, "optB86b-vdW": -27.8}, "400 °C": {"r²SCAN": -11.0, "PBEsol": -10.9, "RPBE": -9.1, "optB86b-vdW": -9.8}, "800 °C": {"r²SCAN": -2.2, "PBEsol": -2.1, "RPBE": -1.0, "optB86b-vdW": -1.5}}}, "the lowest form, in r²SCAN": {"form": "The guest is on a site of Mo, 0.08 Å from its centre. Empty site: Mo (2.4 Å from the guest).", "guest's nearest atoms' distances, Å": {"Mo": [2.52, 3.02, 3.02, 3.03, 3.03, 3.04, 3.04, 3.05, 3.05], "Al": [2.66, 2.66, 2.77, 2.77]}, "guest's Bader charge, e": -0.11, "guest's Bader volume, Å³": 15.3, "guest's moment, μB": 2.82, "relaxation volume, Å³": -5.8, "atoms around the guest (x y z from it, Å)": "Mo 2.52 0.00 0.00; Al -1.20 0.00 -2.37; Al -1.20 0.00 2.37; Al 1.31 2.44 0.00; Al 1.30 -2.45 0.00; Mo -1.14 2.51 -1.23; Mo -1.14 2.51 1.23; Mo -1.14 -2.52 -1.23; Mo -1.14 -2.52 1.23; Mo 1.30 1.23 -2.46; Mo 1.30 -1.23 -2.46; Mo 1.30 1.23 2.47; Mo 1.30 -1.23 2.47"}, "the highest saddle, in r²SCAN": {"on a hop in which": "an atom of Mo moves 3.1 Å", "that atom's nearest atoms' distances, Å": {"Mo": [2.37, 2.73], "Fe": [2.4], "Al": [2.48, 2.55]}, "guest's nearest atoms' distances, Å": {"Mo": [2.4, 2.46, 2.87, 2.87, 2.93, 2.96, 3.08, 3.09], "Al": [2.58, 2.66, 2.87, 2.92]}, "guest's Bader charge, e": -0.37, "guest's Bader volume, Å³": 14.6, "guest's moment, μB": 2.41, "relaxation volume, Å³": -3.3, "guest's moment in the other methods, μB": {"PBEsol": 1.14, "RPBE": 1.7, "optB86b-vdW": 1.31}, "atoms around the guest (x y z from it, Å)": "Mo -1.81 -1.43 -0.65; Mo 2.45 -0.22 -0.01; Al 1.24 2.26 -0.01; Al -1.29 -0.24 2.31; Mo -1.23 2.27 -1.25; Mo -1.22 2.29 1.23; Al 1.10 -2.65 -0.05; Al -1.22 -0.10 -2.65; Mo 1.21 1.02 2.47; Mo 1.24 1.04 -2.48; Mo 1.20 -1.45 2.44; Mo 1.18 -1.43 -2.47; Mo -1.32 -2.81 1.22"}, "path": {"about": "Energies here are r²SCAN's with the quicker settings, over form A, which is the lowest with the final ones. These hops can be repeated without end, and each round advances the guest by 2.47 Å along [0 1 0] on average.", "forms": {"A": {"energy, eV": 0.0, "form": "The guest is on a site of Mo, 0.08 Å from its centre. Empty site: Mo (2.4 Å from the guest)."}, "B": {"energy, eV": 0.03, "form": "The guest is on a site of Mo, 0.08 Å from its centre. Empty site: Mo (3.1 Å from the guest)."}}, "hops": [{"from": "A", "to": "B", "in which": "an atom of Mo moves 3.1 Å", "top, eV": 3.11}, {"from": "B", "to": "B", "in which": "the guest moves 3.18 Å", "top, eV": 2.27}, {"from": "B", "to": "A", "in which": "an atom of Mo moves 3.1 Å", "top, eV": 3.11}]}, "notes_on_the_results": {"doubts": ["A host atom's hop limits the path, and atoms can take wrong sites well under its top. Cycles with two host atoms on wrong sites weren't tried, so the barrier is an upper bound."]}, "run_times": ["r²SCAN relaxation of the perfect supercell, in our DFT code (128 atoms): 73 s on 16 vCPUs (AMD EPYC).", "r²SCAN single points at the full cutoff, on the fine mesh with a search for lower electronic states, and on the coarse mesh, in our DFT code, 8 runs (127 to 128 atoms): 34 to 48 s each on one H100.", "single points in PBEsol, RPBE, optB86b-vdW, in our DFT code, 4 runs (127 to 128 atoms): 13 to 175 s each on one H100.", "relaxations of a reference crystal or molecule in each functional, in our DFT code, 8 runs (1 to 8 atoms): 6 to 29 s each on 8 vCPUs (AMD EPYC, Intel Xeon).", "a search for forms and paths with the learned potential PET-MAD-S 1.6, which only proposes structures (127 atoms): 1,415 s on 8 vCPUs (AMD EPYC).", "a stretch of the search for the lowest path, which is many r²SCAN relaxations and elastic bands, in our DFT code (127 atoms): 424 s on one H100.", "a search for single sites' forms with the learned potential PET-MAD-S 1.6, which only proposes structures, 2 runs (127 to 128 atoms): 171 to 300 s each on 4 vCPUs (AMD EPYC).", "r²SCAN relaxations of one site, in our DFT code, 2 runs (127 to 128 atoms): 239 to 593 s each on 8 vCPUs (AMD EPYC, Intel Xeon 6975P-C)."]}